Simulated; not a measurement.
{"formula": "FeNiP", "space_group": "P-62m", "property": "electric field gradients and quadrupole couplings", "method": {"name": "r²SCAN", "program": "our DFT code", "known_error": "In our tests on 74 crystals, none a known magnet or with a U, 83 quadrupole couplings lay typically 10% from the measured ones, but small ones can be far off, and in four salts with nearly degenerate d orbitals Fe's Mössbauer splittings were mostly 1.6 to 3 times too large."}, "notes": ["The gradients are for atoms at rest. Vzz is the tensor's principal value of largest size. A coupling is the size of eQVzz/h, for the isotope's tabulated quadrupole moment Q (Stone, IAEA, INDC(NDS)-0833, 2021). A site's number counts its element's sites in the structure's order.", "The gradient at Ni is less sure than the known error says. In our repeats of gradients over 0.3 × 10²¹ V/m² that passed our other checks, our DFT code's and VASP's sizes differed by over a quarter at 17 of 48 sites of Ni and 12 of 44 of Ir, against 4% of all others.", "The remaining notes are on the crystal's structure and ground state.", "A real form can lie above another if it is made at high pressure or temperature. DFT can also misrank two forms, as r²SCAN puts rutile above anatase, and hcp Co above bcc.", "r²SCAN puts the magnetic metals Cr, Fe and Co too low in energy beside many of their compounds, so one that has been made can seem unstable, most of all where that element is among its competing phases.", "r²SCAN can give a metal moments that are too large, or that the real one lacks, and can choose the wrong order."], "caution": "Some of these results are doubtful; see the notes after them.", "structure": {"cell": {"a": 5.809, "c": 3.464}, "sites": [["Fe", "3f", 0.4056, 0, 0], ["Ni", "3g", 0.7452, 0, 0.5], ["P", "1a", 0, 0, 0], ["P", "2d", "1/3", "2/3", 0.5]], "relaxed_in": "r²SCAN", "starting_structure": "a calculated one from the Materials Project"}, "values": {"sites": {"Fe": {"Vzz_1e21_V_per_m2": -4.99, "asymmetry": 0.5}, "Ni": {"Vzz_1e21_V_per_m2": -0.83, "asymmetry": 0.23, "Vzz_axis": "at right angles to c", "isotope": "61Ni", "quadrupole_coupling_size_MHz": 3.26, "highest_NQR_line_MHz": 1.65}, "P1": {"Vzz_1e21_V_per_m2": -1.06, "asymmetry": 0.07}, "P2": {"Vzz_1e21_V_per_m2": 0.9, "asymmetry": 0.17}}}, "ground_state": {"method": "r²SCAN", "program": "our DFT code", "energy_above_hull_meV_per_atom": 12, "magnetic_order": "antiferromagnetic"}, "notes_on_the_results": {"notes": ["By Löwdin's projections, Ni's d orbitals hold 8.92 electrons, and dxy + dx²−y² − (dxz + dyz)/2 − dz² is −0.01, with z along the axis of Vzz. These counts move charge from anions to cations, so they compare only between sites with like neighbours, and to about 0.03 electron. A positive imbalance makes Vzz more positive, but uneven p orbitals, which aren't counted, often outweigh it.", "At Fe, P1 and P2, a coarser mesh of k-points may change the gradient by up to a quarter, or by 0.04 × 10²¹ V/m² where it is small.", "The gradients are those of the magnetic state, whose order, uneven filling of the orbitals or slight distortion can give a site a gradient or an asymmetry that the structure's symmetry forbids. Where it makes a site's atoms differ, the largest is given. Vzz runs from −0.83 to +0.39 at Ni and from −4.99 to −4.31 at Fe. An NQR line leaves out the hyperfine field of that order, which would split it.", "The remaining notes are on the crystal's structure and ground state.", "The crystal lies 12 meV per atom above another structure of this formula, one built by analogy with a form of FeCoP, in space group Pnma.", "In its magnetic order, a distortion strains the crystal by up to 0.4% and shifts atoms by up to 0.02 Å, which is averaged out in the structure that is given."]}, "run_times": {"this_property": ["Our DFT code, r²SCAN single point with electric field gradients, 2 runs (18 atoms, spin-polarised): 2.0 min (448 k-points) and 3.5 min (960 k-points) on 16 vCPUs (AMD EPYC).", "Our DFT code, r²SCAN single point (18 atoms, 750 k-points, spin-polarised): 3.1 min on 16 vCPUs (AMD EPYC).", "Together these used 2.3 vCPU-hours."]}}